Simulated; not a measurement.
{"formula": "Pu(BF4)3", "space_group": "P6_3/m", "property": "effective masses", "method": {"name": "r²SCAN without spin–orbit coupling or phonons, as the bare bands' conductivity masses, averaged over each edge's carriers at 300 K", "program": "The DFT code and BoltzTraP2 26.3.1"}, "notes": ["A carrier's mass is the harmonic mean over directions.", "The distance to the next band is the least at one k-point, among the states within 0.1 eV of the edge.", "The masses are averaged over magnetic domains.", "A density-of-states mass is that of one band with both spins which would hold as many carriers.", "The moments are held in their order, which a real crystal may have lost at 300 K. Another order, even of nearly the same energy, can halve or double a heavy mass.", "Values are capped at 50 mₑ. A heavier mass is only rough, and the interpolation's noise can make it far too light.", "In reality an actinide's 5f bands are much changed by spin–orbit coupling and by correlation, which are left out, so the figures for any edge that is made of them are only a rough guide.", "The remaining notes are on the crystal's structure and ground state.", "A partly filled 5f shell has several states in r²SCAN, and a calculation can end in one that is up to 0.1 eV per atom above the lowest, with another gap and another ranking of the magnetic orders.", "r²SCAN puts the filled 5f levels of plutonium too high and the empty ones too low, so the real gap may be much wider than r²SCAN's, as it was by 1.5 to 2 eV in our tests of three dioxides.", "With spin–orbit coupling a gap in r²SCAN is usually too narrow, so it needn't be nearer the real one than the gap without.", "r²SCAN can choose the wrong magnetic order, or give one to a crystal that really has none."], "caution": "Some of these results are doubtful; see the notes after them.", "structure": {"cell": {"a": 9.002, "c": 5.85}, "sites": [["Pu", "2c", "1/3", "2/3", 0.25], ["B", "6h", 0.3843, 0.0932, 0.25], ["F", "6h", 0.0255, 0.4724, 0.25], ["F", "6h", 0.2138, 0.0135, 0.25], ["F", "12i", 0.2008, 0.7431, 0.5548]], "relaxed_in": "r²SCAN", "starting_structure": "a calculated one from the Alexandria database"}, "values": {"electron_mass_mₑ": "over 50", "electron_masses_by_direction_mₑ": {"in the ab plane": "over 50", "along c": "over 50"}, "electron_density_of_states_mass_mₑ": 29, "effective_density_of_conduction_states_at_300_K_per_cm3": 3.8e+21, "conduction_bottom_at": "M", "distance_to_the_next_conduction_band_of_its_spin_eV": 0.0, "distance_to_the_conduction_bottom_of_the_other_spin_eV": 1.68, "hole_mass_mₑ": "over 50", "hole_masses_by_direction_mₑ": {"in the ab plane": "over 50", "along c": "over 50"}, "hole_density_of_states_mass_mₑ": 27, "effective_density_of_valence_states_at_300_K_per_cm3": 3.4e+21, "valence_top_at": "L", "distance_to_the_next_valence_band_of_its_spin_eV": 0.0, "distance_to_the_valence_top_of_the_other_spin_eV": "over 3"}, "ground_state": {"method": "r²SCAN", "program": "dft", "energy_above_hull_meV_per_atom": 0, "magnetic_order": "ferromagnetic", "kind_of_order_is_decided_in_this_method": false}, "notes_on_the_results": {"notes": ["Electrons, whose edge lies at M: 5500 mₑ in the ab plane and 500 along c, with a harmonic mean of 1300. Their density-of-states mass, that of one band with both spins which would hold as many carriers as all their valleys do, is 28.6 mₑ. At the edge's own wavevector, the next band of its spin lies 0.01 eV higher. Among the states within 0.1 eV of the edge, that vertical distance falls to zero. The other spin's edge lies about 1.68 eV higher.", "Holes, whose edge lies at L: 5200 mₑ in the ab plane and 150 along c, with a harmonic mean of 430. Their density-of-states mass, that of one band with both spins which would hold as many carriers as all their valleys do, is 26.6 mₑ. Two bands of one spin meet at the edge, to within 5 meV. The other spin's edge lies about 3.74 eV lower.", "The gap of these bands, 1.01 eV, is well under HSE06's, 3.71, so their edges may be other states than the real ones, or have other shapes.", "The remaining notes are on the crystal's structure and ground state.", "The ground state's moments on plutonium are the spins alone, without the orbital moments that spin–orbit coupling brings. The real moments on plutonium, and their order, may be quite different, or they may vanish.", "The magnetic order is undecided, since the lowest states are too close to rank with confidence.", "A distortion to a lower symmetry strains the crystal by up to 0.8% and shifts atoms by up to 0.06 Å, which is averaged out in the structure that is given."], "on_the_method": {"known_error": "We have no test on magnets or on bands as narrow as its electrons' and holes', whose masses depend strongly on the functional, and whose real carriers often hop as small polarons."}}, "run_times": {"this_property": ["r²SCAN single point with band energies, 5 runs (32 atoms, 120 k-points, spin-polarised): from 79 s (bands at 1 k-point) to 5.0 min (bands at 320 k-points) on 16 vCPUs (Intel Xeon), summing to 16 min.", "BoltzTraP2, band interpolation and Boltzmann transport (32 atoms, 8 bands, 46 irreducible k-points): 3 s on 4 vCPUs (AMD EPYC).", "Together these used 4.2 vCPU-hours."]}}